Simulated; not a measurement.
{"formula": "BaZrO3", "space_group": "Pm-3m", "property": "point defect", "of": {"defect": "interstitial Zr"}, "method": {"name": "HSE06 supercell at one k-point, with the atoms held where r²SCAN left them after a search in PBEsol, and corrected for its size, with a higher spin's energy counted from its closed shell's by a second code", "program": "VASP 6.6.1, with our DFT code for the band gap and the permittivities, our DFT code for the energy of a higher spin against its closed shell, and pydefect 0.10.1 for the correction", "known_error": "This sort of defect wasn't checked systematically, but donors' levels deeper than 0.1 eV were 0.3 eV from measured ones on average, and anion vacancies' 0.5 eV. None of those checks against measurement had a state whose energy was counted from its closed shell's by a second code, as one is here."}, "notes": ["Where Zr has a partly filled d or f shell, its levels are less sure, since its structures and spins are r²SCAN's, and a hybrid too can misplace such a shell.", "The remaining notes are on the crystal's structure and ground state.", "The gap in r²SCAN is typically 20 to 30% too narrow, by our tests."], "caution": "Some of these results are doubtful; see the notes after them.", "structure": {"cell": {"a": 4.205}, "sites": [["Ba", "1a", 0, 0, 0], ["Zr", "1b", 0.5, 0.5, 0.5], ["O", "3c", 0, 0.5, 0.5]], "relaxed_in": "r²SCAN", "starting_structure": "a measured one from the Crystallography Open Database"}, "values": {"host_band_gap_eV": 4.69, "stable_charges": [4, 2, 0, -1], "further_charges_may_be_stable": true, "transition_levels": [{"charges": "+4/+2", "above_valence_band_eV": 3.77, "below_conduction_band_eV": 0.92}, {"charges": "+2/0", "above_valence_band_eV": 4.06, "below_conduction_band_eV": 0.63}, {"charges": "0/-1", "above_valence_band_eV": 4.38, "below_conduction_band_eV": 0.31}]}, "ground_state": {"method": "r²SCAN", "program": "our DFT code", "energy_above_hull_meV_per_atom": 0, "magnetic_order": "none"}, "notes_on_the_results": {"notes": ["Charges from +4 to −2 were calculated, in a supercell of 60 atoms whose images lie 10.3 Å apart. There, at one mean-value k-point, away from Γ, VASP relaxed 19 defect structures with PBEsol, and then, with r²SCAN, the best at each charge that the defect held. A relaxation stops, often at its first step in the second functional, once it is predicted to gain under 4 meV more in the first or 8 meV in the second, and that gain is counted. One that runs out of steps may have up to 50 meV left. The size correction (after Kumagai and Oba) uses a static permittivity of 54.", "VASP then ran HSE06 on seven of the defect's structures and on the perfect cell, with the atoms held. Those are the states that were stable in r²SCAN or might become so, and the hybrid hasn't tested any other charge. The valence-band top is the perfect cell's highest level, moved by r²SCAN's step from its k-point to the true top, and the gap of 4.7 eV is HSE06's by our DFT code.", "As the Fermi level rises through the gap, the defect's charge goes from +4 to +2, then 0, then −1. (+4/+2) lies 3.77 eV above the valence-band top and 0.92 eV below the conduction-band bottom. It takes more than one electron at once, but there the charge +3 lies 0.03 eV higher, so near that a negative U isn't shown. (+2/0) lies 4.06 eV above the valence-band top and 0.63 eV below the conduction-band bottom. It takes more than one electron at once, but there the charge +1 lies 0.05 eV higher, so near that a negative U isn't shown. (0/−1) lies 4.38 eV above the valence-band top and 0.31 eV below the conduction-band bottom.", "At a charge of +4, it has 5 O at 1.93 to 2.24 Å, and one Ba atom has moved 1.0 Å away from it. At a charge of +2, with two unpaired electrons and 54% of the atoms' spin on one Zr, it has 4 O at 2.08 to 2.11 Å, and 2 Ba atoms have moved 0.7 Å away from it. At a charge of 0, with two unpaired electrons and 66% of the atoms' spin on one Zr, it has 4 O at 2.20 to 2.28 Å, and 2 Ba atoms have moved 0.7 Å away from it. At a charge of −1, with three unpaired electrons and 61% of the atoms' spin on one Zr, it has 4 O at 2.29 Å and 2 Ba at 2.78 Å.", "Where a closed shell's last filled and first empty orbitals lay close in energy and were at least partly localised, our DFT code relaxed it in r²SCAN both without spin and as a triplet. For the charge of +2, where they lay 0.24 eV apart, the triplet was then relaxed in VASP too, and there it lies 0.08 eV lower than the closed shell, and so takes its place. So the spin at +2 is unsure in r²SCAN. Our DFT code then ran HSE06 on both spins, each held at its own structure in r²SCAN. The higher spin's energy is VASP's for the closed shell plus our DFT code's difference, and its atoms' spins are our DFT code's, by Hirshfeld's partition. In HSE06 the triplet at +2 is 0.07 eV lower than the closed shell, and takes its place. That is too near for HSE06 to settle the spin. No state with opposed spins and no net moment was sought.", "Each charge's spin was chosen in PBEsol, unless a triplet was run as above, and at a k-point that splits degenerate levels, so a higher one may be the true one. Only its likeliest places were calculated, so a lower one may have been missed. Only the nearest neighbours are listed, so longer bonds may be left out.", "HSE06 often makes so wide a gap too narrow, by a few tenths of an eV or, in the widest, by over 2 eV, so levels may lie further from one edge or both than is given, and one just inside the true gap may be missed."]}, "run_times": {"this_property": ["Our DFT code, r²SCAN single point (5 atoms, 128 k-points): 2 s on 4 vCPUs (AMD EPYC).", "Our DFT code, HSE06 single point with band energies (5 atoms, 5×5×5 k-mesh, bands at 1 k-point): 8 s on 16 vCPUs (AMD EPYC).", "Our DFT code, r²SCAN single point with band energies (5 atoms, 256 k-points, bands at 4 k-points): 4 s on 4 vCPUs (AMD EPYC).", "Our DFT code, r²SCAN DFPT Γ-point phonons, permittivity and Born charges with their ground state (5 atoms, 128 k-points, 128-point k-mesh for the density and further k-points of its own for the field's response): 17 s on 4 vCPUs (AMD EPYC).", "pydefect, finite-size charge corrections, 30 runs: 2 to 3 s each on 4 vCPUs, summing to 67 s.", "Our DFT code, r²SCAN relaxation of a supercell's atoms, to compare its spins, 2 runs (61 atoms, 1 k-point): 2.0 min (3 steps) and 2.0 min (spin-polarised, 4 steps) on 4 vCPUs.", "Our DFT code, HSE06 single point of a supercell, to compare its spins, 2 runs (61 atoms, 1 k-point): 6.7 min and 17 min (spin-polarised) on 4 vCPUs (Intel Xeon).", "Its runs, timed or not, include those on the perfect crystal, and the semilocal search for the defect's structures."]}}